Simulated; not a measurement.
{"material": "amorphous Ge₉Se₇₅S₁₆", "nominal_atomic_percent": {"Ge": 9.0, "S": 16.0, "Se": 75.0}, "how_its_cells_were_made": "A learned potential (a NEP) cooled 6 melts of about 100 atoms (starting temperature 1200 K) at 0.7 K/ps, under 0.3 GPa, and another, PET-MAD, annealed them. VASP, in r²SCAN+rVV10 without spin, then relaxed each glass's atoms and volume at 0 K. The melts were cooled under a load, which was chosen to bring six trial glasses near their measured densities. So fast a quench leaves more disorder than a real glass has, and the composition may really crystallise or unmix.", "cell": "Number 5 of 6. One cell's values scatter about the glass's.", "atoms_in_the_cell": {"Ge": 9, "S": 16, "Se": 75}, "structure": {"method": "A learned potential's quench, last relaxed in r²SCAN+rVV10 by our DFT code.", "cubic_cell_side_angstrom": 14.398, "positions_angstrom": {"Ge": [[12.59, 8.24, 10.4], [4.61, 13.0, 2.94], [1.81, 4.24, 6.56], [2.36, 9.77, 12.67], [1.33, 12.26, 0.7], [2.87, 11.64, 8.33], [13.91, 5.47, 9.0], [0.65, 6.59, 12.55], [14.34, 1.23, 13.93]], "S": [[14.31, 1.31, 1.81], [10.27, 12.14, 1.39], [5.8, 9.28, 12.5], [8.25, 2.01, 4.51], [5.23, 4.01, 0.2], [0.12, 3.1, 2.75], [9.24, 8.0, 8.12], [1.77, 5.76, 4.84], [6.6, 2.61, 14.09], [11.04, 0.68, 5.59], [3.25, 13.1, 14.23], [4.39, 10.67, 12.08], [3.64, 9.62, 4.17], [6.33, 9.2, 2.83], [1.49, 0.42, 12.47], [10.62, 3.93, 0.44]], "Se": [[11.87, 14.19, 3.78], [1.75, 3.7, 13.79], [3.4, 5.03, 8.21], [8.89, 4.47, 7.18], [4.94, 1.58, 8.62], [0.07, 8.96, 9.07], [0.69, 10.93, 11.37], [0.15, 7.17, 7.51], [13.77, 13.22, 14.1], [1.26, 12.21, 6.63], [5.05, 12.7, 8.14], [0.48, 5.52, 0.29], [8.32, 2.98, 8.92], [0.06, 8.77, 3.71], [9.09, 7.46, 12.52], [8.79, 4.2, 1.54], [12.15, 6.78, 1.29], [10.58, 8.51, 4.78], [2.79, 7.51, 12.18], [6.12, 1.92, 3.93], [3.63, 5.25, 3.83], [6.79, 7.04, 3.26], [8.59, 8.05, 0.38], [10.58, 12.52, 13.64], [2.82, 1.54, 9.43], [7.75, 6.49, 7.43], [11.77, 6.1, 9.78], [10.8, 1.73, 14.24], [2.65, 2.22, 5.63], [11.07, 7.68, 6.91], [11.39, 10.73, 4.7], [9.05, 4.0, 3.91], [5.44, 6.33, 5.03], [4.66, 11.77, 0.91], [9.95, 13.63, 6.87], [10.24, 2.9, 10.26], [5.83, 14.3, 11.81], [2.03, 12.56, 10.36], [6.26, 0.21, 2.3], [1.25, 12.61, 3.08], [5.17, 3.77, 7.46], [1.71, 9.42, 5.26], [6.35, 10.86, 8.83], [5.39, 9.33, 7.35], [14.05, 3.65, 7.49], [9.8, 13.95, 2.54], [8.12, 10.84, 5.62], [12.33, 14.09, 10.46], [6.53, 2.15, 11.9], [3.27, 9.27, 8.4], [7.81, 13.14, 6.0], [8.28, 5.37, 12.14], [12.36, 3.55, 3.37], [10.7, 8.62, 1.24], [10.58, 11.06, 8.93], [12.52, 12.39, 8.88], [0.54, 1.19, 5.55], [6.12, 8.0, 10.62], [3.14, 1.76, 11.88], [2.75, 0.0, 3.07], [8.07, 10.45, 3.26], [3.36, 2.98, 0.94], [0.49, 14.31, 7.5], [13.05, 10.49, 2.99], [5.96, 5.87, 11.39], [12.51, 2.22, 12.75], [0.79, 4.83, 10.9], [11.9, 1.65, 9.18], [10.87, 9.83, 10.89], [8.5, 11.7, 12.77], [13.33, 8.2, 12.67], [4.6, 11.5, 4.83], [1.49, 9.89, 0.49], [12.38, 5.83, 3.53], [7.78, 13.16, 11.1]]}}, "density": {"method": "The volume that VASP's r²SCAN+rVV10 gave after the learned potential's quench.", "known_error": "It was about 4% under the measured density in 32 chalcogenide glasses and films.", "g_per_cm3": 3.94}, "thermal_conductivity": {"method": "Calculated by the harmonic theory of Allen and Feldman, in r²SCAN+rVV10 without spin, by our plane-wave PAW DFT code. That relaxed the cell's atoms again at its volume, to 0.003 eV/Å, and found its force constants by perturbation theory, at 300 eV and Γ. They were interpolated to 4×4×4 wavevectors, with the long-ranged forces of the Born charges. A mode's diffusivity sums its couplings to the others by the heat flux, and we gave that sum's delta function a Gaussian's standard deviation of 0.39 meV, which is four spacings of the lower half of the modes. The modes have Bose–Einstein statistics, and the structure is frozen at every temperature. Anharmonicity, the long free paths of sound waves, any electrons' heat and a film's interfaces are left out.", "known_error": "It usually reads low, and it failed its check on changes. For about 35 chalcogenide glasses and films at room temperature, it gave a median of about 0.75 of the measured value, and 0.6 to 1.15 for eight in ten. Most bulk selenides read about 0.7, as did Ge₂Sb₂Te₅, the best-measured film, while one laboratory's films and two Te-rich glasses mostly read high. It followed the changes among bulk Ge–Ga–Se glasses, but among like tellurides it did worse than assuming none. Other temperatures are unchecked, and many such glasses soften or crystallise below 600 K.", "at_300_k_w_per_m_k": 0.128, "along_x_y_and_z_at_300_k_w_per_m_k": [0.128, 0.142, 0.115], "by_temperature_w_per_m_k": {"100 K": 0.119, "150 K": 0.124, "200 K": 0.127, "250 K": 0.128, "300 K": 0.128, "400 K": 0.129, "500 K": 0.129, "600 K": 0.129}}, "dielectric_response": {"method": "Perturbation theory in r²SCAN+rVV10 by our DFT code, on one shifted k-point, with the ions' part from the harmonic modes at Γ. One soft mode can dominate that part in a cell.", "known_error": "These weren't checked against measurements, and defect levels in a quenched cell's gap can inflate them. In 99 chalcogenide cells the electronic constant was a median 6% above that of a method in VASP, and the static one 9%.", "electronic_dielectric_constant": 6.95, "static_dielectric_constant": 8.48, "mean_born_charges_e": {"Ge": 2.37, "S": -0.35, "Se": -0.21}}, "run_times": ["r²SCAN+rVV10 relaxation, perturbation theory with a field and Allen–Feldman sums in our DFT code (100 atoms): 952 s on 16 vCPUs (AMD EPYC)."]}